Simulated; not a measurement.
{"formula": "Na2CdGe2Se6", "space_group": "Cc", "property": "an insulator's quasiparticle gap, as photoemission measures it", "method": {"name": "G₀W₀, starting from the crystal as relaxed in r²SCAN+rVV10", "program": "dft", "settings": {"start": "PBE"}, "as_run": ["G₀W₀ from PBE, by the DFT code, on the structure that r²SCAN+rVV10 relaxed in the DFT code, with the screening's full dependence on frequency and without spin–orbit coupling or phonons."], "by_quantity": ["band gap, least direct gap: G₀W₀ from PBE"], "in_general": "One step of many-body perturbation theory corrects a starting functional's band edges for screened exchange and correlation. Excitons, phonons and spin–orbit coupling, which usually lower absorption edges, are left out. Started from r²SCAN it averaged 0.1 eV above 24 simple solids' measured gaps, and started from HSE06 0.3, scattering by 0.2. From r²SCAN, shallow filled d levels left gaps too narrow, by 1.4 eV in CuCl and 0.5 in ZnO, probably partly because our basis is incomplete. The DFT code calculates the quasiparticle levels. Our own scripts extrapolate them in plane waves and k-points, interpolate the corrections onto the crystal's denser bands, and for heavy atoms may estimate spin–orbit coupling from its effect in r²SCAN.", "caveats": ["One step of GW depends on its start. From PBE it usually leaves gaps too narrow, most with shallow filled d levels, or where it more than doubles PBE's gap."]}, "notes": ["G₀W₀ from PBE, by the DFT code, on the structure that r²SCAN+rVV10 relaxed in the DFT code, with the screening's full dependence on frequency and without spin–orbit coupling or phonons."], "structure": {"cell": {"a": 7.542, "b": 13.22, "c": 12.11, "beta": 98.49}, "sites": [["Na", "4a", 0, 0.0042, 0], ["Na", "4a", 0.1095, 0.3009, 0.633], ["Cd", "4a", 0.1692, 0.2515, 0.2906], ["Ge", "4a", 0.0483, 0.3599, 0.0106], ["Ge", "4a", 0.3589, 0.0228, 0.7623], ["Se", "4a", 0.0892, 0.0581, 0.2732], ["Se", "4a", 0.1279, 0.4333, 0.8438], ["Se", "4a", 0.3158, 0.3449, 0.1322], ["Se", "4a", 0.3433, 0.1884, 0.8182], ["Se", "4a", 0.3755, 0.2865, 0.4835], ["Se", "4a", 0.3898, 0.0034, 0.0697]], "relaxed_in": "r²SCAN+rVV10", "starting_structure": "a measured one from the Crystallography Open Database"}, "values": {"band_gap_by_G₀W₀_from_PBE_in_eV": 2.7, "least_direct_gap_by_G₀W₀_from_PBE_in_eV": 2.7, "excess_of_the_least_direct_gap_over_the_band_gap_by_G₀W₀_from_PBE_in_eV": 0}, "notes_on_the_results": {"notes": ["Band gap by G₀W₀: 2.70 eV, direct, at Γ.", "In PBE, G₀W₀'s two edge states lie 1.53 eV apart. With bare exact exchange in place of PBE's exchange and correlation they would lie 7.8 eV apart, so screening takes back 5.1 eV. The quasiparticles' weights Z are 0.75 at the top and 0.78 at the bottom.", "Convergence: 12 k-points, with the screening and the empty bands cut off at 100 eV, give an unconverged 2.67 eV. Extrapolating the mesh, from 3 and 12 points, changes that by +0.04 eV. Extrapolating the basis, by runs with harder PAW files and cutoffs of up to 260 eV on a coarser mesh, and by a remainder that is fitted to higher cutoffs in small cells, changes it by −0.01 eV. The numerical error is about ±0.06 eV, mostly from the basis.", "Spin–orbit coupling narrows r²SCAN's gap by 0.06 eV."], "on_the_method": {"caveats": ["The numerical error is about ±0.06 eV, mostly from the basis."], "uncertainty_of_the_calculation": {"band gap": "0.06 eV"}}}, "run_times": {"this_calculation": ["G₀W₀@PBE quasiparticle energies with their ground state, 3 runs (22 atoms): from 3.9 min (1 k-point, 1,518 bands, 100 eV screening cutoff) to 11 min (3 k-points, 1,518 bands, 100 eV screening cutoff) on 4 vCPUs (AMD EPYC), summing to 21 min.", "G₀W₀@PBE quasiparticle energies with their ground state, 2 runs (22 atoms): 9.4 min (1 k-point, 5,846 bands, 260 eV screening cutoff) and 13 min (12 k-points, 1,518 bands, 100 eV screening cutoff) on 60 vCPUs (AMD EPYC).", "G₀W₀@PBE quasiparticle energies with their ground state (22 atoms, 1 k-point, 3,036 bands, 165 eV screening cutoff): 2.9 min on 16 vCPUs (AMD EPYC).", "r²SCAN+rVV10 single point with band energies (22 atoms, 18 k-points, bands at 4 k-points): 11 s on 16 vCPUs (AMD EPYC).", "r²SCAN single point (22 atoms, 18 k-points): 24 s on 4 vCPUs (AMD EPYC).", "r²SCAN single point (22 atoms, 75 k-points): 55 s on 16 vCPUs (Intel Xeon).", "r²SCAN single point with band energies (22 atoms, 18 k-points, bands at 45 k-points): 25 s on 16 vCPUs (Intel Xeon).", "r²SCAN single point with band energies, 2 runs (22 atoms, 18 k-points): 21 s (bands at 2 k-points) and 29 s (bands at 5 k-points) on 4 vCPUs (AMD EPYC).", "r²SCAN+SOC single point with band energies (22 atoms, 18 k-points, with a search for the band edges over many further k-points): 52 s on 16 vCPUs (Intel Xeon).", "Together these used 25 vCPU-hours."]}}